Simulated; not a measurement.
{"formula": "CaCuSb", "space_group": "P6_3/mmc", "property": "point defect", "of": {"defect": "Cu vacancy"}, "method": {"name": "r²SCAN supercell at one k-point, searched from several starting structures in PBEsol, corrected for its size, and set against HSE06's band edges", "program": "VASP 6.6.1, with our DFT code for the band edges and the permittivity, and pydefect 0.10.1 for the correction", "known_error": "This sort of defect wasn't checked systematically, but donors' levels deeper than 0.1 eV were 0.4 eV from measured ones on average, and anion vacancies' 0.6 eV; formation energies were 0.5 eV off for Schottky and Frenkel pairs, nearly all in halides, and a like calculation of neutral oxygen vacancies was 0.8 eV off; those tests had no host whose gap r²SCAN closes."}, "notes": ["Charges from +1 to −1 were calculated, in a supercell of 48 atoms whose images lie 11.3 Å apart. There, at one mean-value k-point, away from Γ, VASP relaxed six defect structures with PBEsol, and then, with r²SCAN, the best at each charge that the defect held. A relaxation stops, often at its first step in the second functional, once it is predicted to gain under 4 meV more in the first or 8 meV in the second, and that gain is counted. One that runs out of steps may have up to 50 meV left. The size correction (after Kumagai and Oba) uses a static permittivity of 18 to 24 by axis, from our DFT code's perturbation theory with r²SCAN. That functional gives this crystal next to no gap, so the permittivity is a rough one, from a coarse k-mesh that avoids the points of high symmetry, and with the response to a field in HSE06."], "caution": "Some of these results are doubtful; see the notes after them.", "structure": {"cell": {"a": 4.432, "c": 8.241}, "sites": [["Ca", "2a", 0, 0, 0], ["Cu", "2c", "1/3", "2/3", 0.25], ["Sb", "2d", "1/3", "2/3", 0.75]], "relaxed_in": "r²SCAN", "starting_structure": "a measured one from the Crystallography Open Database"}, "values": {"host_band_gap_eV": 0.29, "stable_charges": [0, -1], "transition_levels": [{"charges": "0/-1", "above_valence_band_eV": 0.01, "below_conduction_band_eV": 0.29, "kind": "shallow acceptor"}], "formation_energy_with_fermi_level_at_valence_band_top_eV": {"0": -0.33, "-1": -0.32}, "formation_energy_with_fermi_level_in_mid_gap_eV": -0.47, "growth_for_these_energies": {"favours_the_defect": "most", "chemical_potentials_from_elements_at_0_K_eV": {"Cu": -0.18}, "in_equilibrium_with": ["solid CaSb (structure by analogy)"]}, "opposite_growth": {"chemical_potentials_from_elements_at_0_K_eV": {"Cu": 0.0}, "in_equilibrium_with": ["elemental Cu"], "adds_to_formation_energy_eV": 0.18}}, "ground_state": {"method": "r²SCAN", "program": "our DFT code", "energy_above_hull_meV_per_atom": 0, "magnetic_order": "none"}, "notes_on_the_results": {"notes": ["Its formation energy is below zero at every Fermi level, so either the crystal takes up this defect in bulk, or a competing phase that would limit it isn't listed.", "Aligned by the mean electrostatic potential, HSE06's valence-band top lies 0.22 eV below r²SCAN's, and its conduction-band bottom 0.09 eV above r²SCAN's, whose bands overlap by 0.01 eV with the supercell's settings. Since its bands meet or nearly do, r²SCAN's edges needn't be the same states as HSE06's, so whatever rests on them is rough. Spin–orbit coupling is left out, and may narrow that gap by up to a few tenths of an eV. Unless it is said below, a deep level stays put while those edges move, so its depth changes by that edge's shift.", "The level (0/−1) is shallow: no deeper state of its hole was found by a search that began in PBEsol, and a hydrogen-like model with a calculated band mass of 0.17 free-electron masses binds it by under 0.01 eV.", "At a charge of −1, its 3 nearest Sb (at first 2.56 Å away) move about 0.05 Å inwards.", "With so narrow a gap in r²SCAN the bands are far from parabolic, so the band mass is rough, and so is a shallow level's depth.", "The remaining notes are on the crystal's structure and ground state.", "The ground state's bands, in r²SCAN, touch or overlap only slightly, and that functional can close a real gap.", "Spin–orbit coupling takes the ground state's density of states at the Fermi level from 0.02 to 0.06 per eV per atom."]}, "run_times": {"this_property": ["Our DFT code, r²SCAN single point (6 atoms, 75 k-points): 5 s on 4 vCPUs (AMD EPYC).", "Our DFT code, HSE06 single point with band energies (6 atoms, 144 k-points, bands at 1 k-point): 30 s on 16 vCPUs (AMD EPYC).", "Our DFT code, r²SCAN single point with band energies (6 atoms, 196 k-points, bands at 4 k-points): 7 s on 4 vCPUs (AMD EPYC).", "Our DFT code, r²SCAN DFPT permittivity and Born charges with their ground state, stopped by an error (6 atoms, 75 k-points): 73 s on 16 vCPUs (AMD EPYC).", "Our DFT code, HSE06 DFPT permittivity and Born charges with their ground state (6 atoms, 75 k-points): 12 min on 16 vCPUs (AMD EPYC).", "Our DFT code, r²SCAN DFPT Γ-point phonons with their ground state (6 atoms, 75 k-points): 8.6 min on 4 vCPUs (AMD EPYC).", "pydefect, finite-size charge corrections, 5 runs: 2 s each on 4 vCPUs (AMD EPYC), summing to 10 s.", "Its runs, timed or not, include those on the perfect crystal, and any on an element, but not those behind its hull of competing phases."]}}